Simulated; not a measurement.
{"formula": "Re4Ge7", "space_group": "P-4c2", "property": "spin–orbit splittings at the band edges", "method": {"name": "r²SCAN with spin–orbit coupling", "program": "dft", "known_error": "In our tests on 11 semiconductors with no atom heavier than tellurium, r²SCAN's split-off energies were typically 5% under the measured ones (in Carrier and Wei, arXiv:cond-mat/0403409), while its gaps are usually too narrow, and its spin splittings have had only one test against measurement (Sakano et al., arXiv:1205.3005)."}, "notes": ["The bands, and so the gap, were made self-consistent with spin–orbit coupling, with no atom moved.", "The remaining notes are on the crystal's structure and ground state.", "A real form can lie above another if it is made at high pressure or temperature. DFT can also misrank two forms, as r²SCAN puts rutile above anatase, and hcp Co above bcc.", "In an intermetallic compound, boride, carbide or silicide of a transition metal, the gap in r²SCAN can be too wide as well as too narrow."], "caution": "The crystal's structure or ground state is in some doubt; see the notes after the results.", "values": {"r²SCAN_gap_without_the_coupling_eV": 0.87, "r²SCAN_gap_with_the_coupling_eV": 0.82, "valence_top_at": "Γ", "conduction_bottom_at": "Γ", "valence_spin_splitting_meV": 0, "valence_spin_splitting_coefficient_α_eV_Å": "under 0.05", "conduction_spin_splitting_meV": 0, "conduction_spin_splitting_coefficient_α_eV_Å": "under 0.05"}, "structure": {"cell": {"a": 5.948, "c": 18.945}, "sites": [["Re", "2a", 0, 0, 0.25], ["Re", "2c", 0, 0, 0], ["Re", "4h", 0.5, 0.5, 0.1301], ["Re", "4i", 0, 0.5, 0.0645], ["Re", "4i", 0, 0.5, 0.3055], ["Ge", "4e", 0.3393, 0.3393, 0.25], ["Ge", "8j", 0.1494, 0.2025, 0.3872], ["Ge", "8j", 0.1521, 0.3234, 0.6823], ["Ge", "8j", 0.2358, 0.3463, 0.9625]], "relaxed_in": "r²SCAN", "starting_structure": "a calculated one from the Materials Project"}, "ground_state": {"method": "r²SCAN", "program": "dft", "energy_above_hull_meV_per_atom": 70, "magnetic_order": "none"}, "notes_on_the_results": {"notes": ["Without the coupling, neither edge is a threefold level that lies clear of the other bands, so no split-off energy is given.", "Spins at the valence edge: the band's two branches lie within 1 meV of each other. Near Γ they have no splitting that is linear in k, or one with a coefficient under 0.05 eV Å. The fit gives about 0.005, which is too small to be resolved here.", "Spins at the conduction edge: the band's two branches lie within 1 meV of each other. Near Γ they have no splitting that is linear in k, or one with a coefficient under 0.05 eV Å. The fit gives about 0.023, which is too small to be resolved here.", "The remaining notes are on the crystal's structure and ground state.", "Another structure of this formula, one built by analogy with a form of Re₄Si₇, in space group C2/m, lies 41 meV per atom below the crystal."]}, "run_times": {"this_property": ["r²SCAN+SOC single point with band energies (44 atoms, 32 k-points, with a search for the band edges over many further k-points): 11 min on 16 vCPUs (Intel Xeon)."]}}